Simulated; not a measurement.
{"formula": "LiEu2AlSi2", "space_group": "Ibam", "property": "relaxed structure and formation energy", "method": {"name": "r²SCAN", "program": "dft", "known_error": "On alloys and other crystals with few anions or none in our tests, it missed measured formation enthalpies by 0.05 eV per atom and volumes by 1.5% on average. Its competing phases and elements may have used any of our builds. Put on one zero, their energies agreed within 0.13 meV per atom in nine of ten, but about one magnetic run in fifty ended in another state."}, "notes": ["A learned potential took the relaxation's first steps, and DFT finished it. No distortion of lower symmetry was looked for, except any that an order of spins or orbitals brings, so the crystal may be unstable against one.", "The hull is built from a list of measured and predicted phases of these elements, in the same method. Most of those were relaxed by a learned potential and then loosely by DFT, which in a few left the potential's cell as it was.", "The states at the Fermi level are averaged over about 0.1 eV.", "Our list of phases has no other structure of this formula, so none was compared.", "r²SCAN puts Eu's filled 4f levels too high, which narrows the gap of a compound of divalent Eu or closes it, and its volume can be 5% too small.", "r²SCAN can choose the wrong magnetic order in a metal."], "values": {"formation_energy_eV_per_atom": -0.539, "energy_above_hull_meV_per_atom": 0, "cohesive_energy_eV_per_atom": 3.68, "band_gap_eV": 0.0, "states_at_fermi_level_per_eV_per_atom": 0.46, "unenhanced_sommerfeld_coefficient_mJ_per_K2_per_mol_of_atoms": 1.08, "density_g_per_cm3": 4.94, "volume_Å3_per_atom": 22.06, "magnetic_order": "ferromagnetic", "kind_of_order_is_decided_in_this_method": true, "net_moment_μB_per_formula_unit": 14.03, "dimensions_of_bonding": 3, "is_polar": false, "nearest_neighbours_Å": {"Al–Si": 2.59, "Li–Si": 2.68, "Eu–Si": 3.14}, "neighbours": {"Li": "4 Si at 2.68 Å, 2 Li at 3.06 Å, 2 Al at 3.06 Å and 4 Eu at 3.17 Å", "Eu": "5 Si at 3.14 to 3.22 Å, 2 Li at 3.17 Å, 2 Al at 3.21 Å and 4 Eu at 3.88 Å [1 more Si at 3.84 Å]", "Al": "4 Si at 2.59 Å, 2 Al at 3.06 Å, 2 Li at 3.06 Å and 4 Eu at 3.21 Å", "Si": "2 Al at 2.59 Å, 2 Li at 2.68 Å and 5 Eu at 3.14 to 3.22 Å [1 more Eu at 3.84 Å]"}, "lowest_mixture_of_other_formulas": [{"formula": "EuSi", "space_group": "Cmcm", "share_of_atoms": 0.452, "formation_energy_eV_per_atom": -0.677, "structure_is_from": "the Materials Project"}, {"formula": "Li14AlSi4", "space_group": "I-42d", "share_of_atoms": 0.226, "formation_energy_eV_per_atom": -0.266, "structure_is_by_analogy": true}, {"formula": "EuAlSi", "space_group": "P-6m2", "share_of_atoms": 0.179, "formation_energy_eV_per_atom": -0.563, "structure_is_from": "the Materials Project"}, {"formula": "EuAl2", "space_group": "Fd-3m", "share_of_atoms": 0.143, "formation_energy_eV_per_atom": -0.442, "structure_is_from": "the Materials Project"}], "energy_above_that_mixture_meV_per_atom": -9}, "structure": {"cell": {"a": 6.124, "b": 14.123, "c": 6.122}, "sites": [["Li", "4a", 0, 0, 0.25], ["Eu", "8j", 0.2431, 0.1658, 0], ["Al", "4b", 0.5, 0, 0.25], ["Si", "8j", 0.2371, 0.3937, 0]], "relaxed_in": "r²SCAN", "before_relaxation": {"source": "a guess, made by putting other elements into another crystal's structure, and relaxing or resizing it with learned potentials", "space_group": "Ibam", "cell": {"a": 6.096, "b": 14.158, "c": 6.108}, "sites": [["Li", "4a", 0, 0, 0.25], ["Eu", "8j", 0.2429, 0.1661, 0], ["Al", "4b", 0.5, 0, 0.25], ["Si", "8j", 0.2388, 0.3944, 0]]}}, "notes_on_the_results": {"notes": ["The formation energy is relative to bcc Li, distorted bcc Eu (antiferromagnetic in r²SCAN), fcc Al and diamond Si.", "The relaxed crystal is itself among the listed phases, one built by analogy with a form of LiCa₂AlSi₂."]}, "run_times": {"relaxation_and_ground_state": ["The learned potential PET-OMat, first guess at the structure, which DFT may not use (12 atoms): 9 s on 4 vCPUs (Intel Xeon).", "r²SCAN single point (12 atoms, 32 k-points, spin-polarised): 17 s on 4 vCPUs (Intel Xeon).", "r²SCAN single point, 15 runs (spin-polarised): from 8 s (24 atoms, 100 k-points, light settings) to 57 s (48 atoms, 60 k-points, light settings) on 16 vCPUs, summing to 5.8 min.", "r²SCAN relaxation (12 atoms, 147 k-points, spin-polarised, 6 steps): 56 s on 16 vCPUs (Intel Xeon).", "r²SCAN single point with band energies (12 atoms, 320 k-points, bands at 169 k-points, spin-polarised): 18 s on 16 vCPUs (AMD EPYC).", "Together these used 1.9 vCPU-hours."]}}